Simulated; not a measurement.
{"formula": "Ba2Pt3Ge5", "space_group": "Ibam", "property": "Bader charges", "method": {"name": "r²SCAN, with Bader's analysis of the density", "program": "our DFT code", "known_error": "In our tests on over 100 crystals, our DFT code's and VASP's mean charges of an element differed by 0.01 e in the median, and by about 0.3 e at most, in perchlorates, where our DFT code's match a calculation with all the electrons."}, "notes": ["Sites are numbered by element in the order of the structure's list, and are given only where an element's atoms differ by 0.05 e or more.", "A Bader charge is not an oxidation state: in a salt it's usually smaller, and in an alloy it also counts how the atoms share the space.", "Our own script averages the atoms' charges, and gives any maximum of the density on a bond between two like atoms of a non-metal or metalloid to those atoms.", "Electrons between the atoms, as in an electride, count as an atom's unless the density has a maximum there.", "The values leave out spin–orbit coupling."], "values": {"mean_charges_e": {"Ba": 1.27, "Pt": -1.01, "Ge": 0.1}, "charges_of_unlike_sites_e": {"Pt1": -0.86, "Pt2": -1.09, "Ge1": 0.3, "Ge2": 0.06, "Ge3": 0.04}, "mean_basin_volumes_Å3": {"Ba": 23.8, "Pt": 24.2, "Ge": 18.3}}, "structure": {"cell": {"a": 10.412, "b": 12.726, "c": 6.393}, "sites": [["Ba", "8j", 0.2424, 0.3713, 0], ["Pt", "4a", 0, 0, 0.25], ["Pt", "8j", 0.113, 0.629, 0], ["Ge", "4b", 0.5, 0, 0.25], ["Ge", "8g", 0, 0.2466, 0.25], ["Ge", "8j", 0.1364, 0.1129, 0]], "relaxed_in": "r²SCAN", "starting_structure": "a calculated one from the Alexandria database"}, "ground_state": {"method": "r²SCAN", "program": "our DFT code", "energy_above_hull_meV_per_atom": 34, "magnetic_order": "none"}, "run_times": {"this_property": ["Our DFT code, r²SCAN single point with Bader charges (20 atoms, 256 k-points): 33 s on 16 vCPUs (AMD EPYC)."]}}